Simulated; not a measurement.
{"formula": "CrO3", "space_group": "C2/c", "property": "band gap under pressure", "method": {"name": "r²SCAN+rVV10, from cells of slightly less and more volume with the shape and atoms relaxed, at 0 K", "program": "dft", "known_error": "In our tests of r²SCAN on nine mostly stiff crystals without moments, the gap's dE/d ln V was on average 1.0 eV from the measured one and its dE/dP 7 meV per GPa, though a soft crystal's error per GPa can be many times that."}, "notes": ["Its molecules, chains or layers are only weakly bound to one another, so the modulus, and any slope per GPa, is rough.", "The remaining notes are on the crystal's structure and ground state.", "In a chromate or an alkali metal's vanadate, the gap in r²SCAN+rVV10 can be too wide, as four were by 15 to 23% in our tests."], "structure": {"cell": {"a": 9.706, "b": 8.708, "c": 5.738, "beta": 110.39}, "sites": [["Cr", "8f", 0.2136, 0.0931, 0.2355], ["O", "8f", 0.1159, 0.3985, 0.6631], ["O", "8f", 0.1492, 0.0043, 0.4509], ["O", "8f", 0.1515, 0.2612, 0.1923]], "relaxed_in": "r²SCAN+rVV10", "starting_structure": "a calculated one from the Alexandria database"}, "values": {"gap_slope_with_pressure_meV_per_GPa": -119, "gap_slope_with_log_volume_eV": 1.78, "least_direct_gap_slope_with_log_volume_eV": 1.28, "hydrostatic_bulk_modulus_GPa": 15.0}, "ground_state": {"method": "r²SCAN+rVV10", "program": "dft", "energy_above_hull_meV_per_atom": 55, "band_gap_eV": 2.56, "magnetic_order": "none"}, "notes_on_the_results": {"notes": ["With 2% less and more volume (steps of 0.02 in ln V), and the shape and atoms relaxed, the pressure changes by +0.33 and −0.27 GPa, which is a bulk modulus of 15.0 GPa. Each 1% of volume changes a by 0.44%, b by 0.58% and c by −0.02%, and the angles too.", "The r²SCAN+rVV10 gap changes by −36 meV when squeezed and by +35 meV when stretched, so dE/d ln V is 1.78 eV and dE/dP is −118.8 meV per GPa.", "The least direct gap changes by −25 meV when squeezed and by +26 meV when stretched, so its dE/d ln V is 1.28 eV and its dE/dP is −85.5 meV per GPa.", "The remaining notes are on the crystal's structure and ground state.", "Another structure of this formula, one from the Materials Project in space group Ama2, lies 12 meV per atom below the crystal."]}, "run_times": {"this_property": ["r²SCAN+rVV10 relaxation in a fixed cell, 9 runs (16 atoms, 175 k-points): from 9 s (1 step) to 27 s (5 steps) on 16 vCPUs (AMD EPYC), summing to 2.4 min.", "r²SCAN+rVV10 single point with band energies, 3 runs (16 atoms, 45 k-points): from 5 s (bands at 59 k-points) to 7 s (bands at 46 k-points) on 16 vCPUs (AMD EPYC), summing to 19 s.", "Together these used 44 vCPU-minutes."]}}